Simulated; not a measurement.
{"formula": "AgV2O6H", "space_group": "C2/c", "property": "band gap", "method": {"name": "HSE06, without phonons or spin–orbit coupling, but for the values that name the coupling", "program": "dft", "known_error": "In our tests on 25 oxides of early transition metals to which it gave 2 to 4 eV, HSE06 missed the measured gap, mostly an edge of absorption, by 0.4 eV on average, and was usually too wide."}, "notes": ["HSE06's band edges were sought on its k-mesh, at points where the ground state's bands lie at or near their edges, and where its own levels pointed to a narrower gap. So a place that symmetry doesn't fix is usually taken from those bands, and is only rough.", "Coordinates of k are in the reciprocal axes of the conventional cell."], "structure": {"cell": {"a": 10.744, "b": 9.647, "c": 5.763, "beta": 106.9}, "sites": [["Ag", "4e", 0, 0.1528, 0.25], ["V", "8f", 0.2402, 0.4092, 0.2247], ["O", "8f", 0.0936, 0.101, 0.6794], ["O", "8f", 0.1754, 0.2558, 0.1905], ["O", "8f", 0.1878, 0.502, 0.9488], ["H", "4e", 0, 0.8864, 0.25]], "relaxed_in": "r²SCAN", "starting_structure": "a calculated one from the Alexandria database"}, "values": {"band_gap_eV": 3.12, "gap_type": "indirect", "valence_top_at": "zone-boundary point k = (1, 0, 0)", "conduction_bottom_at": "near k = (0.68, 0, −0.4)", "least_direct_gap_eV": 3.26, "least_direct_gap_at": "near k = (0.95, 0, −0.26)", "band_gap_with_spin_orbit_eV": 3.09}, "ground_state": {"method": "r²SCAN", "program": "dft", "energy_above_hull_meV_per_atom": 56, "band_gap_eV": 1.97, "magnetic_order": "none"}, "notes_on_the_results": {"notes": ["The gap with spin–orbit coupling is HSE06's, less the 0.03 eV that the coupling takes from the gap in r²SCAN on this structure."]}, "run_times": {"this_property": ["HSE06 single point with band energies (20 atoms, 36 k-points, bands at 7 k-points): 15 s on 16 vCPUs (AMD EPYC).", "r²SCAN+SOC single point with band energies (20 atoms, 36 k-points, with a search for the band edges over many further k-points): 13 s on 16 vCPUs (Intel Xeon).", "Together these used 7.5 vCPU-minutes.", "Of these, the runs added for a study of the band edges with spin–orbit coupling (methods run: r²SCAN+SOC) used 3.5 vCPU-minutes.", "A calculation may also rest on runs that weren't added for it."]}}